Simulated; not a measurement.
{"formula": "LaPdPtSb2", "space_group": "P4/nmm", "property": "relaxed structure and formation energy", "method": {"name": "r²SCAN", "program": "our DFT code", "known_error": "On compounds other than oxides and halides in our tests, it missed measured formation enthalpies by 0.06 eV per atom and volumes by 1.6% on average. Its competing phases and elements may have used any of our builds. Put on one zero, their energies agreed within 0.13 meV per atom in nine of ten, but about one magnetic run in fifty ended in another state."}, "notes": ["A learned potential took the relaxation's first steps, and DFT finished it. No distortion of lower symmetry was looked for, except any that an order of spins or orbitals brings, so the crystal may be unstable against one.", "The values with spin–orbit coupling rest on a further run, with no atom moved. All the others leave it out. In our tests on six compounds, our DFT code and VASP differed by 0.01 eV per atom on average in the coupling's effect on the formation energy.", "The hull is built from a list of measured and predicted phases of these elements, in the same method. Most of those were relaxed by a learned potential and then loosely by DFT, which in a few left the potential's cell as it was.", "In our tests the cohesive energies of 22 transition metals missed by 0.4 eV per atom on average, and a compound carries its elements' errors in proportion.", "The states at the Fermi level are averaged over about 0.1 eV.", "A label such as Sb1 counts that element's sites, in the structure's order.", "Our list of phases has no other structure of this formula, so none was compared."], "values": {"formation_energy_eV_per_atom": -0.991, "energy_above_hull_meV_per_atom": 3, "cohesive_energy_eV_per_atom": 4.75, "band_gap_eV": 0.0, "states_at_fermi_level_per_eV_per_atom": 0.27, "unenhanced_sommerfeld_coefficient_mJ_per_K2_per_mol_of_atoms": 0.65, "density_g_per_cm3": 9.87, "volume_Å3_per_atom": 23.02, "magnetic_order": "none", "formation_energy_with_spin_orbit_eV_per_atom": -0.975, "band_gap_with_spin_orbit_eV": 0.0, "states_at_fermi_level_with_spin_orbit_per_eV_per_atom": 0.28, "dimensions_of_bonding": 3, "is_polar": false, "nearest_neighbours_Å": {"Pt–Sb": 2.62, "Pd–Sb": 2.7, "La–Pd": 3.44}, "neighbours": {"La": "4 Pd at 3.44 Å, 8 Sb (4 at 3.52 and 4 at 3.59 Å) and 4 Pt at 3.61 Å [1 more Sb at 3.86 Å]", "Pd": "4 Sb at 2.70 Å, 4 Pd at 3.31 Å and 4 La at 3.44 Å", "Pt": "5 Sb (1 at 2.62 and 4 at 2.67 Å) and 4 La at 3.61 Å", "Sb1": "4 Pt at 2.67 Å, 4 Sb at 3.31 Å and 4 La at 3.59 Å", "Sb2": "1 Pt at 2.62 Å, 4 Pd at 2.70 Å and 4 La at 3.52 Å [1 more La at 3.86 Å]"}, "lowest_mixture_of_other_formulas": [{"formula": "LaPd3Sb2", "space_group": "C2/m", "share_of_atoms": 0.4, "formation_energy_eV_per_atom": -0.881, "structure_is_from": "Alexandria"}, {"formula": "LaPtSb", "space_group": "P6_3mc", "share_of_atoms": 0.4, "formation_energy_eV_per_atom": -1.339, "structure_is_by_analogy": true}, {"formula": "PtSb2", "space_group": "Pa-3", "share_of_atoms": 0.2, "formation_energy_eV_per_atom": -0.53, "structure_is_from": "the Materials Project"}], "energy_above_that_mixture_meV_per_atom": 3}, "structure": {"origin_choice": 2, "cell": {"a": 4.684, "c": 10.493}, "sites": [["La", "2c", 0.25, 0.25, 0.2408], ["Pd", "2a", 0.75, 0.25, 0], ["Pt", "2c", 0.25, 0.25, 0.623], ["Sb", "2b", 0.75, 0.25, 0.5], ["Sb", "2c", 0.25, 0.25, 0.8724]], "relaxed_in": "r²SCAN", "before_relaxation": {"source": "a guess, made by putting other elements into another crystal's structure, and relaxing or resizing it with learned potentials", "space_group": "P4/nmm", "origin_choice": 2, "cell": {"a": 4.655, "c": 10.584}, "sites": [["La", "2c", 0.25, 0.25, 0.24], ["Pd", "2a", 0.75, 0.25, 0], ["Pt", "2c", 0.25, 0.25, 0.6251], ["Sb", "2b", 0.75, 0.25, 0.5], ["Sb", "2c", 0.25, 0.25, 0.8712]]}}, "notes_on_the_results": {"notes": ["The formation energy is relative to double hcp La, fcc Pd (ferromagnetic in r²SCAN, unlike the real metal; the moments lower that metal by about 10 meV per Pd atom), fcc Pt and rhombohedral Sb.", "The relaxed crystal is itself among the listed phases, one built by analogy with a form of LaNiPdSb₂.", "No lower state came from starting with parallel spins."]}, "run_times": {"relaxation_and_ground_state": ["The learned potential PET-MAD, first guess at the structure, which DFT may not use (10 atoms): 11 s on 4 vCPUs (AMD EPYC).", "Our DFT code, r²SCAN single point, 5 runs (10 atoms): from 9 s (144 k-points, light settings) to 18 s (144 k-points, spin-polarised, light settings) on 4 vCPUs (AMD EPYC), summing to 69 s.", "Our DFT code, r²SCAN relaxation (10 atoms, 192 k-points, 5 steps): 11 s on 16 vCPUs (AMD EPYC).", "Our DFT code, r²SCAN single point with band energies (10 atoms, 196 k-points, bands at 121 k-points): 10 s on 16 vCPUs (AMD EPYC).", "Our DFT code, r²SCAN single point with density of states (10 atoms, 72 k-points, 576-point k-mesh for the density of states): 17 s on 4 vCPUs (AMD EPYC).", "Our DFT code, r²SCAN+SOC single point with density of states (10 atoms, 72 k-points, 576-point k-mesh for the density of states): 16 s on 16 vCPUs (AMD EPYC).", "Together these used 16 vCPU-minutes."]}}